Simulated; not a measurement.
{"subject": "Diffusion of one Ru adatom on W(211)", "series": ["Adatoms on W(211), in which the adatom changes", "Ru adatoms on metals' bcc (211) faces, in which the substrate's metal changes"], "substrate": "The cell has W₈₄ and one adatom, in 10.93 × 13.38 Å at 90°, and is 23.1 Å high. It was cut from the bcc crystal (a = 3.154 Å in PBEsol), with close-packed rows along x, and its lowest 36 atoms are held. The clean slab was relaxed in each semilocal method, also from one random shake, which found nothing lower by over 0.02 eV. No other reconstruction was tried, whatever the real face does.", "method": {"PBEsol": "Plane-wave PAW in the DFT code, with a cutoff of 420 eV (the middle of a smooth one), 3 × 3 k-points centred on Γ, Gaussian smearing of 0.15 eV extrapolated to zero, and a dipole correction. Spin is collinear, with a free moment. Each site and saddle is converged to 0.03 eV/Å on DFT's own forces, and each saddle's DFT curvature along its path is negative or nearly zero, unless a doubt says otherwise. Forces had an SCF tolerance of 1e-6 eV an atom, which is looser than the default. Each energy had the default, and the program's search for lower electronic states. In a magnetic slab that search keeps the order of the slab's moments.", "r²SCAN+rVV10": "Converged in the same way at its own lattice constant (+0.2%), with a cutoff of 450 eV. Its points began at PBEsol's, and it had no search of its own for other sites or paths.", "RPBE": "Converged in the same way at its own lattice constant (+1.4%), with a cutoff of 420 eV. Its points began at PBEsol's, and it had no search of its own for other sites or paths.", "search": "The learned potential PET-MAD-S v1.6.0 and then PET-OMAD-S v1.0.0, corrected to this case's 33 PBEsol points, proposed the structures. From 9 unlike places it found 1 site and traced 2 paths between sites, and 2 exchanges with one surface atom, of which DFT followed the lowest if it came within about 0.6 eV of the hops. Every energy here is DFT's, but which sites a saddle joins, and the stability of each point in other directions, rest on that corrected potential.", "left_out": "The energies have no zero-point or thermal part, and no spin–orbit coupling. The cell is neutral, and the surface has no defects but those named."}, "known_errors": ["Against 87 measured barriers on flat faces, mostly of metals, r²SCAN+rVV10's median error is 26% (0.08 eV), more often too high than too low, which misses our mark of 20%. Between cases that share an adatom or a substrate and differ by over 0.1 eV, it has the right order in 169 of 186 pairs, with a mean error of 47% of the mean difference. The measurements have errors too, and those of different laboratories sometimes differ severalfold. On the 67 that all three have, the median errors are 25% in r²SCAN+rVV10, 26% in PBEsol and 19% in RPBE.", "Against 26 measured adsorption energies of metal atoms, nearly all on metals, r²SCAN+rVV10's median error is 26% (0.53 eV; always guessing the measured median gives 15%), and it binds too strongly in 21. That misses our mark of 10%.", "A harder search from other starts, begun on another potential, was made for 24 random cases of this sort. It changed none of 31 barriers by over 0.03 eV, and 2 more had a value in only one of the searches. Rearranged structures are only met by chance, and it met one over 0.1 eV below the usual search's lowest in 1 of those cases. In one its lowest site was 1.6 eV (20%) higher.", "In 15 random cases on flat metals, two more layers with a finer k-mesh and more vacuum changed barriers by a mean of 0.01 eV (2% of their mean size) and at most 0.03 eV, and adsorption energies by a mean of 0.04 eV (1% or less of their mean size) and at most 0.14 eV. In 1 case the larger cell gave no barrier. In one more the two cells' lowest sites were unlike structures, 2.8 eV apart.", "In 11 random cases on flat metals, a wider cell changed barriers by a mean of 0.01 eV (3% of their mean size) and at most 0.07 eV, and adsorption energies by a mean of 0.04 eV (1% of their mean size) and at most 0.11 eV. In one more the two cells' lowest sites were unlike structures, 1.1 eV apart."], "meanings": "An adsorption energy is from the clean slab and the free atom, and is negative where the atom binds. A barrier for hopping is the highest saddle on the lowest route that was found from the adatom's lowest site to a copy of it, less that site's energy. A structure counts as rearranged, and not as a site, if an atom of the slab has left its place, or if the adatom lies over 2 Å below where it would touch the slab from above (by covalent radii). In an exchange the adatom takes a surface atom's place, and that atom becomes the adatom. Its barrier also counts from the lowest site.", "doubts": ["Some of these results are doubtful; see the notes after them."], "energies_eV": {"barrier for hopping, in the easiest direction": {"PBEsol": 0.723, "r²SCAN+rVV10": 0.708, "RPBE": 0.666}, "barrier for hopping, in any other direction": {"PBEsol": 2.028, "r²SCAN+rVV10": 1.811, "RPBE": 1.631}, "barrier for exchange with a surface atom": {"PBEsol": 1.872, "r²SCAN+rVV10": 1.984, "RPBE": 1.818}, "adsorption energy": {"PBEsol": -7.72, "r²SCAN+rVV10": -6.674, "RPBE": -6.146}}, "agreement_between_methods": ["The barrier for hopping spans 0.057 eV among these 3 methods, or 8% of their mean size.", "The adsorption energy spans 1.574 eV among these 3 methods, or 23% of their mean size.", "Of the easiest hop and exchange, the easiest hop is lower in PBEsol, r²SCAN+rVV10 and RPBE.", "They agree on the sign of each energy that more than one of them gives."], "rates_per_second": {"about": "At 25, 100, 250 and 400 °C, for crossing one copy of that saddle from the site that its barrier counts from, by transition-state theory with no tunnelling or recrossing. Every method takes PBEsol's prefactors, which treat the adatom alone, on a held slab, as a quantum harmonic oscillator. The prefactors haven't been checked against measurements, and an error of 0.1 eV in a barrier changes a rate 49-fold at 25 °C and 5.6-fold at 400 °C.", "hopping, in the easiest direction": {"prefactor": "2.7e12, 2.7e12, 2.7e12, 2.7e12 (from vibrations of 2.4, 2.7 and 5.9 THz at the site, and 2.6 and 5.6 THz across the saddle)", "PBEsol": "1.6e0, 4.6e2, 2.9e5, 1.0e7", "r²SCAN+rVV10": "2.9e0, 7.4e2, 4.0e5, 1.3e7", "RPBE": "1.5e1, 2.7e3, 1.0e6, 2.8e7", "fastest_over_slowest": "9.2, 5.9, 3.5, 2.7"}, "hopping, in any other direction": {"prefactor": "1.6e12, 1.6e12, 1.6e12, 1.6e12 (from vibrations of 2.4, 2.7 and 5.9 THz at the site, and 3.7 and 6.5 THz across the saddle)", "PBEsol": "8.4e-23, 6.5e-16, 4.7e-8, 1.1e-3", "r²SCAN+rVV10": "3.9e-19, 5.6e-13, 5.7e-6, 4.4e-2", "RPBE": "4.3e-16, 1.5e-10, 3.1e-4, 9.9e-1", "fastest_over_slowest": "5.1e6, 2.3e5, 6.7e3, 9.4e2"}, "exchange with a surface atom": {"prefactor": "2.7e12, 2.7e12, 2.7e12, 2.7e12 (assumed to be that for hopping in the easiest direction, so these rates may be tenfold off or more)", "PBEsol": "6.1e-20, 1.4e-13, 2.5e-6, 2.6e-2", "r²SCAN+rVV10": "7.8e-22, 4.3e-15, 2.1e-7, 3.7e-3", "RPBE": "5.0e-19, 7.5e-13, 8.2e-6, 6.5e-2", "fastest_over_slowest": "6.4e2, 1.7e2, 40, 17"}}, "routes_in_PBEsol": {"barrier for hopping, in the easiest direction": "The route runs along the close-packed rows. On the corrected potential the route has 1 move, of 2.7 Å, and advances by (-2.7, 0.0) Å.", "barrier for hopping, in any other direction": "The route runs across the close-packed rows. On the corrected potential the route has 1 move, of 4.5 Å, and advances by (0.0, -4.5) Å.", "barrier for exchange with a surface atom": "On the corrected potential the W atom that is pushed out ends 5.2 Å from where the adatom was, across the close-packed rows."}, "sites_and_saddles_in_PBEsol": {"lowest site": {"nearest_neighbours_A": "1 W at 2.40, 2 W at 2.60", "height_over_the_clean_slab's_outermost_atom_A": 1.09, "most_displaced_atom_of_the_slab": "W, by 0.07 Å", "adatom's_Bader_charge_e": -0.61, "adatom's_Hirshfeld_moment_muB": 0.0, "change_in_the_work_function_eV": -0.02, "atoms_around_the_adatom_A": "Ru 0.00 0.00 0.00; W 0.89 0.00 -2.23; W -0.91 2.19 -1.06; W -0.91 -2.19 -1.06; W -1.90 0.00 -2.18; W 1.83 2.19 -1.07; W 1.83 -2.19 -1.07; W -0.09 2.23 -3.49; W -0.09 -2.23 -3.49"}, "saddle of the hop in the easiest direction": {"energy_over_the_lowest_site_eV": 0.723, "nearest_neighbours_A": "1 W at 2.44, 1 W at 2.54, 1 W at 2.55", "height_over_the_clean_slab's_outermost_atom_A": 1.18, "most_displaced_atom_of_the_slab": "W, by 0.12 Å", "adatom's_Bader_charge_e": -0.53, "adatom's_Hirshfeld_moment_muB": 0.0, "change_in_the_work_function_eV": 0.0, "adatom's_rough_share_of_the_motion_along_the_path": 0.96, "atoms_around_the_adatom_A": "Ru 0.00 0.00 0.00; W -0.44 0.00 -2.40; W 0.58 2.18 -1.15; W 0.58 -2.19 -1.16; W 2.33 0.00 -2.26; W -2.14 2.19 -1.16; W -2.14 -2.20 -1.16; W -3.14 0.00 -2.27; W 3.28 2.23 -1.17; W 3.28 -2.24 -1.16"}, "saddle of the hop in another direction": {"energy_over_the_lowest_site_eV": 2.028, "nearest_neighbours_A": "2 W at 2.34", "height_over_the_clean_slab's_outermost_atom_A": 1.91, "most_displaced_atom_of_the_slab": "W, by 0.08 Å", "adatom's_Bader_charge_e": -0.43, "adatom's_Hirshfeld_moment_muB": 0.63, "cell's_moment_muB": 0.65, "change_in_the_work_function_eV": -0.1, "adatom's_rough_share_of_the_motion_along_the_path": 0.95, "atoms_around_the_adatom_A": "Ru 0.00 0.00 0.00; W 1.39 0.00 -1.88; W -1.43 0.00 -1.85; W 0.33 2.22 -3.01; W 0.33 -2.23 -3.01; W -0.57 0.00 -4.32"}, "saddle of the exchange": {"energy_over_the_lowest_site_eV": 1.872, "nearest_neighbours_A": "1 W at 2.42, 1 W at 2.49, 1 W at 2.67, 1 W at 2.71, 1 W at 2.90", "height_over_the_clean_slab's_outermost_atom_A": 0.47, "most_displaced_atom_of_the_slab": "W, by 1.85 Å, with its neighbours 1 Ru at 2.42, 1 W at 2.49, 1 W at 2.50, 1 W at 2.89, 1 W at 2.97 Å", "adatom's_Bader_charge_e": -0.66, "adatom's_Hirshfeld_moment_muB": 0.0, "change_in_the_work_function_eV": 0.0, "adatom's_rough_share_of_the_motion_along_the_path": 0.52, "atoms_around_the_adatom_A": "Ru 0.00 0.00 0.00; W 0.17 -2.40 0.32; W -1.24 1.48 -1.57; W 1.59 1.48 -1.56; W 2.55 -0.80 -0.47; W 0.57 -0.75 -2.75; W -2.79 -0.76 -0.51; W -1.26 -3.02 -1.62; W -2.12 -0.77 -2.90; W -0.19 3.67 -0.46; W 1.60 -3.02 -1.64"}, "end of the exchange": {"nearest_neighbours_A": "1 W at 2.52, 2 W at 2.65, 1 W at 2.73, 1 W at 2.74, 1 W at 2.98, 1 W at 3.02", "height_over_the_clean_slab's_outermost_atom_A": -0.05, "most_displaced_atom_of_the_slab": "W, by 3.01 Å, with its neighbours 1 W at 2.41, 1 W at 2.63, 1 W at 2.66 Å", "place": "in the place of the atom that it pushed out", "adatom's_Bader_charge_e": -0.64, "adatom's_Hirshfeld_moment_muB": 0.0, "change_in_the_work_function_eV": -0.05, "atoms_around_the_adatom_A": "Ru 0.00 0.00 0.00; W 0.86 0.04 -2.37; W -0.91 -2.20 -1.16; W -0.97 2.25 -1.01; W -2.73 0.01 0.08; W 2.74 0.04 0.05; W -1.67 -2.19 1.13; W -1.90 0.04 -2.35; W 1.80 -2.19 -1.07; W 1.76 2.25 -1.05"}}, "clean_surface": {"work_function_eV": {"PBEsol": 4.35, "r²SCAN+rVV10": 4.4, "RPBE": 4.12}, "top_layer's_d_band_centre_from_the_Fermi_level_eV": {"PBEsol": {"W": -0.02}}, "largest_Hirshfeld_moment_of_an_atom_muB": {"PBEsol": 0.0, "r²SCAN+rVV10": 0.44, "RPBE": 0.0}}, "free_atom": {"moment_muB": {"PBEsol": 4.0, "r²SCAN+rVV10": 4.0, "RPBE": 4.0}}, "notes_on_the_results": {"doubts": ["For the lowest site and clean slab, the program warned in r²SCAN+rVV10 that it couldn't confirm the electronic state as the lowest.", "The clean slab is magnetic in r²SCAN+rVV10 (up to 0.44 μB on an atom), but not in PBEsol and RPBE. That magnetism may be an error of the functional, which its values then carry."]}, "run_times": ["r²SCAN+rVV10 relaxation of a bulk metal in the DFT code (1 atoms): 9 s on 8 vCPUs (AMD EPYC).", "r²SCAN+rVV10 relaxation of a clean slab (84 atoms): 4,214 s on 16 vCPUs (AMD EPYC).", "PBEsol relaxation of a bulk metal in the DFT code (1 atoms): 8 s on 8 vCPUs (AMD EPYC).", "PBEsol relaxation of a clean slab, 2 runs (84 atoms): 179 to 301 s each on 16 vCPUs (AMD EPYC).", "search for sites and paths on the learned potential PET-MAD-S v1.6.0 (85 atoms): 294 s on 8 vCPUs (AMD EPYC).", "PBEsol single points that steer the search in the DFT code, 6 runs (85 atoms): 146 to 257 s each on 16 vCPUs (AMD EPYC, Intel Xeon).", "search for sites and paths on the learned potential PET-OMAD-S v1.0.0, corrected to the DFT points so far, 7 runs (85 atoms): 133 to 452 s each on 8 vCPUs (AMD EPYC).", "PBEsol points that settle a minimum, and its search for lower states, in the DFT code, 3 runs (85 atoms): 575 to 1,004 s each on 16 vCPUs (AMD EPYC, Intel Xeon).", "PBEsol points that settle a saddle, and its search for lower states, in the DFT code, 4 runs (85 atoms): 575 to 1,479 s each on 16 vCPUs (AMD EPYC, Intel Xeon).", "PBEsol single point of a clean slab, with the search for lower states, in the DFT code (84 atoms): 324 s on 16 vCPUs (AMD EPYC).", "PBEsol states of a free atom in the DFT code (1 atoms): 14 s on 8 vCPUs (AMD EPYC).", "PBEsol single points for the adatom's vibrations in the DFT code, 3 runs (85 atoms): 344 to 1,238 s each on 16 vCPUs (Intel Xeon).", "r²SCAN+rVV10 single point of a clean slab, with the search for lower states, in the DFT code (84 atoms): 3,521 s on 16 vCPUs (AMD EPYC).", "r²SCAN+rVV10 states of a free atom in the DFT code (1 atoms): 40 s on 8 vCPUs (AMD EPYC).", "r²SCAN+rVV10 points that settle a minimum, and its search for lower states, in the DFT code (85 atoms): 3,765 s on 16 vCPUs (AMD EPYC).", "r²SCAN+rVV10 points that settle a saddle, and its search for lower states, in the DFT code, 3 runs (85 atoms): 2,782 to 7,097 s each on 16 vCPUs (AMD EPYC, Intel Xeon).", "RPBE relaxation of a bulk metal in the DFT code (1 atoms): 7 s on 8 vCPUs (AMD EPYC).", "RPBE relaxation of a clean slab, 2 runs (84 atoms): 270 to 388 s each on 16 vCPUs (AMD EPYC).", "RPBE single point of a clean slab, with the search for lower states, in the DFT code (84 atoms): 469 s on 16 vCPUs (AMD EPYC).", "RPBE states of a free atom in the DFT code (1 atoms): 16 s on 8 vCPUs (AMD EPYC).", "RPBE points that settle a minimum, and its search for lower states, in the DFT code (85 atoms): 777 s on 16 vCPUs (AMD EPYC).", "RPBE points that settle a saddle, and its search for lower states, in the DFT code, 3 runs (85 atoms): 784 to 1,404 s each on 16 vCPUs (Intel Xeon).", "r²SCAN+rVV10 points that settle a saddle, and its search for lower states, in the DFT code (85 atoms): 171 s on one H100.", "RPBE points that settle a saddle, and its search for lower states, in the DFT code (85 atoms): 48 s on one H100."]}